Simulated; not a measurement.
{"formula": "Pd2Tl", "space_group": "Pnma", "property": "Bader charges", "method": {"name": "r²SCAN, with Bader's analysis of the density", "program": "our DFT code", "known_error": "In our tests on over 100 crystals, our DFT code's and VASP's mean charges of an element differed by 0.01 e in the median, and by about 0.3 e at most, in perchlorates, where our DFT code's match a calculation with all the electrons."}, "notes": ["A Bader charge is not an oxidation state: in a salt it's usually smaller, and in an alloy it also counts how the atoms share the space.", "Our own script averages the atoms' charges, and gives any maximum of the density on a bond between two like atoms of a non-metal or metalloid to those atoms.", "Electrons between the atoms, as in an electride, count as an atom's unless the density has a maximum there.", "The values leave out spin–orbit coupling."], "values": {"mean_charges_e": {"Pd": -0.19, "Tl": 0.38}, "mean_basin_volumes_Å3": {"Pd": 17.0, "Tl": 18.1}}, "structure": {"cell": {"a": 5.825, "b": 4.226, "c": 8.464}, "sites": [["Pd", "4c", 0.0807, 0.25, 0.2325], ["Pd", "4c", 0.1481, 0.25, 0.5735], ["Tl", "4c", 0.1738, 0.25, 0.8994]], "relaxed_in": "r²SCAN", "starting_structure": "a calculated one from the Materials Project"}, "ground_state": {"method": "r²SCAN", "program": "our DFT code", "energy_above_hull_meV_per_atom": 21, "magnetic_order": "none"}, "run_times": {"this_property": ["Our DFT code, r²SCAN single point with Bader charges (12 atoms, 420 k-points): 35 s on 4 vCPUs (AMD EPYC)."]}}